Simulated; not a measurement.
{"formula": "Np3Te4", "space_group": "I-43d", "property": "a calculation that gave no result", "of": {"calculation": "the Raman spectrum"}, "method": {"name": "the Raman spectrum, for the crystal as relaxed in r²SCAN+rVV10", "program": "dft"}, "notes": ["The remaining notes are on the crystal's structure and ground state.", "A partly filled 5f shell has several states in r²SCAN, and a calculation can end in one that is up to 0.1 eV per atom above the lowest, with another gap and another ranking of the magnetic orders. In our tests, r²SCAN's volumes for metals with moments on uranium, plutonium or americium ran from 6% too small to 15% too large.", "The ground state's moments on neptunium are the spins alone, without the orbital moments that spin–orbit coupling brings. The real moments on neptunium, and their order, may be quite different, and in many such metals they vanish.", "DFT can miss strong correlation in the 5f bands of neptunium, so the real states at the Fermi level may be quite different.", "r²SCAN+rVV10 can give a metal moments that are too large, or that the real one lacks, and can choose the wrong order."], "caution": "The crystal's structure or ground state is in some doubt; see the notes after the results.", "structure": {"cell": {"a": 9.446}, "sites": [["Np", "12a", 0.375, 0, 0.25], ["Te", "16c", 0.0749, 0.0749, 0.0749]], "relaxed_in": "r²SCAN+rVV10", "starting_structure": "a measured one from the Crystallography Open Database"}, "ground_state": {"method": "r²SCAN+rVV10", "program": "dft", "energy_above_hull_meV_per_atom": 0, "magnetic_order": "ferromagnetic"}, "notes_on_the_results": {"notes": ["The electrons, or their response, did not reach self-consistency.", "The remaining notes are on the crystal's structure and ground state.", "A distortion to a lower symmetry strains the crystal by up to 0.3% and shifts atoms by up to 0.03 Å, which is averaged out in the structure that is given."]}, "run_times": {"this_calculation": ["r²SCAN+rVV10 finite-difference Γ-point phonons with their ground state, with its SCF unconverged, 2 runs (14 atoms, 6×6×6 k-mesh, spin-polarised): 13 min to 2.0 h each on 16 vCPUs (Intel Xeon)."]}}